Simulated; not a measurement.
{"formula": "Y2Si2O7", "space_group": "P2_1/c", "property": "point defect", "of": {"defect": "C on O's site", "site": ["O", "2a", 0, 0, 0]}, "method": {"name": "HSE06 supercell at one k-point, with the atoms held where r²SCAN left them after a search in PBEsol, and corrected for its size", "program": "VASP 6.6.1, with our DFT code for the band gap and the permittivities, and pydefect 0.10.1 for the correction", "known_error": "Only two deep acceptors' levels were checked, which were 0.06 and 0.13 eV deeper than measured."}, "notes": ["The remaining notes are on the crystal's structure and ground state.", "The gap in r²SCAN is typically 20 to 30% too narrow, by our tests."], "caution": "Some of these results are doubtful; see the notes after them.", "values": {"host_band_gap_eV": 6.73, "stable_charges": [4, 0, -1, -2], "further_charges_may_be_stable": true, "transition_levels": [{"charges": "+4/0", "above_valence_band_eV": 2.34, "below_conduction_band_eV": 4.39}, {"charges": "0/-1", "above_valence_band_eV": 3.8, "below_conduction_band_eV": 2.92}, {"charges": "-1/-2", "above_valence_band_eV": 4.69, "below_conduction_band_eV": 2.03}]}, "structure": {"cell": {"a": 4.701, "b": 10.852, "c": 5.595, "beta": 96.09}, "sites": [["Y", "4e", 0.388, 0.1507, 0.5927], ["Si", "4e", 0.1405, 0.6118, 0.3566], ["O", "2a", 0, 0, 0], ["O", "4e", 0.1178, 0.2019, 0.2512], ["O", "4e", 0.2946, 0.5513, 0.135], ["O", "4e", 0.3771, 0.6823, 0.5399]], "relaxed_in": "r²SCAN", "starting_structure": "a calculated one from the Materials Project"}, "ground_state": {"method": "r²SCAN", "program": "our DFT code", "energy_above_hull_meV_per_atom": 0, "magnetic_order": "none"}, "notes_on_the_results": {"notes": ["Charges from +4 to −2 were calculated, in a supercell of 88 atoms whose images lie 10.4 Å apart. There, at one mean-value k-point, away from Γ, VASP relaxed 25 defect structures with PBEsol, and then, with r²SCAN, the best at each charge that the defect held. A relaxation stops, often at its first step in the second functional, once it is predicted to gain under 4 meV more in the first or 8 meV in the second, and that gain is counted. One that runs out of steps may have up to 50 meV left. The size correction (after Kumagai and Oba) uses a static permittivity of 8.5 to 10.3 by axis. Of three sites it is on the one that is lowest at a charge of −2, by 0.59 and 1.41 eV in PBEsol. Its other charges were started only there, and on another site its levels may differ. Of the four sites that O has, only three were calculated.", "VASP then ran HSE06 on seven of the defect's structures and on the perfect cell, with the atoms held. Those are the states that were stable in r²SCAN or might become so, and the hybrid hasn't tested any other charge. The valence-band top is the perfect cell's highest level, moved by r²SCAN's step from its k-point to the true top, and the gap of 6.7 eV is HSE06's by our DFT code.", "As the Fermi level rises through the gap, the defect's charge goes from +4 to 0, then −1, then −2. (+4/0) lies 2.34 eV above the valence-band top and 4.39 eV below the conduction-band bottom. It takes more than one electron at once (negative U), and there the charge +3 lies 0.94 eV higher, +2 lies 1.09 eV higher and +1 lies 0.62 eV higher. (0/−1) lies 3.80 eV above the valence-band top and 2.92 eV below the conduction-band bottom. (−1/−2) lies 4.69 eV above the valence-band top and 2.03 eV below the conduction-band bottom.", "Counting from the valence-band top, the study from r²SCAN's energies, in the same gap, has (+4/0) at 2.27 eV; (0/−1) at 3.76 eV; (−1/−2) at 4.67 eV.", "At a charge of −2, it has 2 Si at 1.75 Å and 1 Y at 2.59 Å, where O had 2 Si at 1.63 Å, and lies 0.8 Å off the site. At a charge of −1, with one unpaired electron and 72% of the atoms' spin on one C, it has 2 Si at 1.76 Å and 1 Y at 2.64 Å, where O had 2 Si at 1.63 Å, and lies 0.6 Å off the site. At a charge of 0, with two unpaired electrons and 75% of the atoms' spin on one C, it has 2 Si at 1.79 Å, where O had 2 Si at 1.63 Å. At a charge of +4, it has 1 O at 1.14 Å, where O had 2 Si at 1.63 Å (of which 2 Si are now 2.94 to 3.06 Å away), and lies 0.7 Å off the site, and one Si atom has moved 1.8 Å away from the defect's site.", "No charge more positive than +4 was calculated, though it may reach one, so a level may be missing. Each charge's spin was chosen in PBEsol, at a k-point that splits degenerate levels, so a higher one may be the true one. Only the nearest neighbours are listed, so longer bonds may be left out.", "HSE06 often makes so wide a gap too narrow, by a few tenths of an eV or, in the widest, by over 2 eV, so levels may lie further from one edge or both than is given, and one just inside the true gap may be missed.", "Another form of this crystal is 1 meV per atom lower, so this one may be unstable to a distortion that this supercell can't hold."]}, "run_times": {"this_property": ["Our DFT code, r²SCAN single point (22 atoms, 40 k-points): 12 s on 4 vCPUs (Intel Xeon 6975P-C).", "Our DFT code, HSE06 single point with band energies (22 atoms, 20 k-points, bands at 3 k-points): 71 s on 16 vCPUs (AMD EPYC).", "Our DFT code, r²SCAN single point with band energies (22 atoms, 72 k-points, bands at 4 k-points): 15 s on 4 vCPUs (AMD EPYC).", "Our DFT code, r²SCAN DFPT Γ-point phonons, permittivity and Born charges with their ground state (22 atoms, 40 k-points, further k-points of its own for the field's response): 2.4 min on 4 vCPUs (Intel Xeon 6975P-C).", "pydefect, finite-size charge corrections, 32 runs: 2 to 4 s each on 4 vCPUs (AMD EPYC), summing to 93 s.", "Its runs, timed or not, include those on the perfect crystal, and the semilocal search for the defect's structures."]}}